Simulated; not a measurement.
{"material": "HfO2 with Y on 12.5% of the cation sites, Ge on 6.25% of the cation sites and compensating vacancies on 3.12% of the O sites, stress-free", "series": ["Fluorite oxides with 4 Y on cation sites, 2 Ge on cation sites and 2 anion vacancies, in a cell of 32 formula units, stress-free: the host changes", "HfO2 with 4 X on cation sites, 2 Ge on cation sites and 2 anion vacancies, in a cell of 32 formula units, stress-free: the element X changes", "HfO2 with 4 Y on cation sites, 2 X on cation sites and 2 anion vacancies, in a cell of 32 formula units, stress-free: the element X changes", "HfO2 with 2n Y on cation sites, n Ge on cation sites and n anion vacancies, in a cell of 32 formula units, stress-free: the number n changes"], "method": "Plane-wave PAW DFT in our DFT code, with static nuclei, in a neutral periodic cell of 32 formula units, Hf26Y4Ge2O62. Structures were searched with the learned potential PET-MAD, which also proposed the steps, and relaxed on r²SCAN+rVV10's forces at the k-point (¼, ¼, ¼). Values in r²SCAN, PBEsol and LDA are each relaxed again in that functional, on its own lattice, and HSE06's are single points on the r²SCAN+rVV10 structures. Energies, gaps and charges are taken on four k-points that include Γ, after a search for lower electronic states, which also tries spin in the main method, and in the others if the gap is narrow. A gap is between the last filled and the first empty level there, a defect's included. The smooth cutoff is centred at 570 eV, or 510 eV in HSE06. The cell's edges are free and its angles held. The polar phase's long axis is a, its polar and spacer layers alternate along b, and its polar axis is c. Space groups are those of the pure oxides. The starting state was tested for a plateau by relaxing its atoms further, towards 0.001 eV/Å, and then its cell if they moved, and any fall of over 0.5 meV per formula unit was kept. The reversed states and any minimum on a route weren't tested so. The cations are in one fixed quasi-random arrangement. Coordinations are Hoppe's effective ones, with their weighted bond lengths. The dopants' and vacancies' sites aren't searched again in the reversed state, so it can differ in energy. Uniform reversal is a climbing elastic band on which the rows of anions along c are held in step, as is the ions' net shift along a and b. The atoms are otherwise free. A barrier is its top over the starting state. That top wasn't tested for a second unstable direction, so a lower way may lie beside it. The polarisation is half the charge that a reversal moves along c, by Berry phases. Those phases, and the images' and the reversed state's energies, are at (¼, ¼, ¼). The steepest slope is the field along c at which the band's own path would run downhill throughout. Nothing is relaxed in a field, so it only estimates the intrinsic coercive field. Real films switch by nuclei and moving walls, at lower fields. The free path holds no atoms, and its barrier depends on the cell's size. It was searched with PET-MAD, on which its way between the saddles rests. The other methods have only the saddle that is highest in the main one.", "known_errors": ["The checks against measurements give mean differences, for r²SCAN+rVV10 unless another method is named. Our marks were set beforehand. A value's is in brackets, and changes between compositions or stresses have to be within 50% of their size, with 80% going the right way.", "The polarisation by the tetragonal route, against spontaneous ones inferred from Y-doped HfO2 films: 12% off on 3 values (mark 20%). This met our marks.", "That polarisation, against √3 times the remanent one of (111) HfO2 films with Ce, Y or Zr: 2.1 times as large on 5 values (mark 20%); the changes are 46% off; 2 of 2 go the right way. This missed our marks. A remanent value counts only the part of a film that is polar and switches.", "The steepest slope of a uniform reversal's energy against its polarisation, on the route where it's least, against the coercive fields along c of (111) HfO2 films with Ce, Y or Zr: 7.7 times as large on 5 values (mark 50%). This missed our marks. Films switch by nuclei and moving walls.", "Barriers have no measured values. Other dopants weren't checked, nor the effects of vacancies or strain.", "VASP's r²SCAN+rVV10 differs by 4% on 22 barriers (of 74 meV per formula unit on average).", "In undoped crystals, on 24 barriers (of 106 meV per formula unit on average), the differences from the RPA are 5% for r²SCAN+rVV10, 7% for r²SCAN, 5% for PBEsol, 9% for LDA and 12% for HSE06.", "The free path is searched twice, the second time harder, and the lower sound one is kept. ", "Our DFT code warns that the Berry phases' mesh is coarse, but 2×2×4 k-points changed 15 polarisations by 0.3% at most.", "Another quasi-random arrangement of the dopants changed 48 uniform barriers by 11% on average, and 37 meV per formula unit at most."], "doubts": ["Some of these results are doubtful; see the notes after them."], "starting_state": {"r²SCAN+rVV10": {"a_b_c_A": [5.23, 5.064, 5.093], "volume_per_cation_site_A3": 33.72, "by_element": {"Y": {"coordination": 6.8, "bond_A": 2.28, "bader_charge_e": 2.26}, "Hf": {"coordination": 6.4, "bond_A": 2.122, "bader_charge_e": 2.72}, "Ge": {"coordination": 4.4, "bond_A": 1.826, "bader_charge_e": 2.48}, "O": {"coordination": 3.1, "bond_A": 2.099, "bader_charge_e": -1.37}}, "mean_anion_shifts_from_fluorite_A": {"tetragonal_along_a": 0.302, "polar_along_c": 0.241, "antipolar_along_c": 0.236}}, "gap_eV": {"r²SCAN+rVV10": 4.25, "HSE06": 5.38}}, "uniform_reversal": {"by the tetragonal structure": {"motion": "The threefold oxygens go back through their fluorite sites, and the same layers end polar.", "no_band_to_a_reversed_state": "In r²SCAN+rVV10 the reversed state relaxed to a structure nearer to the tetragonal phase. It ended 0.40 Å rms from the pure tetragonal phase, with 6 atoms over 0.7 Å from its sites, and 39% of the way to the polar phase.", "r²SCAN+rVV10": {"tetragonal_minimum": "a distorted one, in which only 31% of the Hf and Zr that could have eight bonds keep them", "anions'_mean_travel_against_the_cations_A": 0.269, "effective_charge_of_an_anion_over_that_travel_e": -1.97, "images": {"charge_switched_uC_per_cm2": [0.0, 7.3, 14.8, 20.4, 29.6, 39.9], "energy_meV_per_formula_unit": [0.0, 13.5, 27.9, 31.5, 19.8, -0.1, -14.4], "largest_force_left_eV_per_A": 0.03}}, "top": {"r²SCAN+rVV10": {"a_b_c_A": [5.26, 5.078, 5.1], "volume_per_cation_site_A3": 34.06, "by_element": {"Y": {"coordination": 6.7, "bond_A": 2.281, "bader_charge_e": 2.26}, "Hf": {"coordination": 6.1, "bond_A": 2.111, "bader_charge_e": 2.73}, "Ge": {"coordination": 4.0, "bond_A": 1.781, "bader_charge_e": 2.46}, "O": {"coordination": 2.9, "bond_A": 2.084, "bader_charge_e": -1.37}}, "mean_anion_shifts_from_fluorite_A": {"tetragonal_along_a": 0.29, "polar_along_c": 0.121, "antipolar_along_c": 0.15}}, "gap_eV": {"r²SCAN+rVV10": 4.3, "HSE06": 5.43}}}, "with the layers changing roles": {"motion": "The spacer layers turn polar as the polar ones turn into spacers. Halfway is the Pbcn structure, or the tetragonal one where the antipolar shift vanishes.", "barrier_meV_per_formula_unit": {"r²SCAN+rVV10": 40.7, "r²SCAN": 37.4, "PBEsol": 37.8, "LDA": 35.8, "HSE06": 35.1}, "polarisation_uC_per_cm2": {"r²SCAN+rVV10": 41.2, "r²SCAN": 40.1, "PBEsol": 41.8, "LDA": 43.2}, "reversed_state's_energy_meV_per_formula_unit": {"r²SCAN+rVV10": 15.4, "r²SCAN": 11.8, "PBEsol": 16.7, "LDA": 22.1}, "no_field": "In r²SCAN+rVV10, r²SCAN, PBEsol and LDA the band takes another way, or is too irregular for one.", "antipolar_shift_near_halfway_A": {"r²SCAN+rVV10": 0.07, "r²SCAN": 0.07, "PBEsol": 0.07, "LDA": 0.05}, "r²SCAN+rVV10": {"anions'_mean_travel_against_the_cations_A": 0.456, "effective_charge_of_an_anion_over_that_travel_e": -1.96, "images": {"charge_switched_uC_per_cm2": [0.0, 0.2, 0.0, 2.0, 3.7, 8.3, 14.8, 23.9, 38.3, 54.1, 66.4, 76.0, 82.5], "energy_meV_per_formula_unit": [0.0, 18.5, 33.1, 30.9, 30.0, 30.9, 36.6, 40.7, 26.2, 18.1, 27.9, 21.6, 15.4], "largest_force_left_eV_per_A": 0.07}}, "top": {"r²SCAN+rVV10": {"a_b_c_A": [5.249, 5.08, 5.086], "volume_per_cation_site_A3": 33.91, "by_element": {"Y": {"coordination": 6.6, "bond_A": 2.278, "bader_charge_e": 2.26}, "Hf": {"coordination": 6.3, "bond_A": 2.119, "bader_charge_e": 2.73}, "Ge": {"coordination": 4.4, "bond_A": 1.809, "bader_charge_e": 2.47}, "O": {"coordination": 3.0, "bond_A": 2.097, "bader_charge_e": -1.37}}, "mean_anion_shifts_from_fluorite_A": {"tetragonal_along_a": 0.28, "polar_along_c": 0.106, "antipolar_along_c": 0.129}}, "gap_eV": {"r²SCAN+rVV10": 4.25, "HSE06": 5.4}}}, "across the cation planes": {"motion": "The threefold oxygens go on through a plane of cations, by the Pbcm structure. That moves charge the opposite way to the other two routes.", "no_band_to_a_reversed_state": "In r²SCAN+rVV10 the reversed state distorted past our own limits for counting it as that phase, or changed its variant. It ended 0.38 Å rms from the pure polar phase, with 7 atoms over 0.7 Å from its sites, and 43% of the way to the tetragonal phase."}}, "lowest_free_path_found": {"search": "PET-MAD relaxed 6 paths, towards 1 reversed state. The one that was kept, by its r²SCAN+rVV10 top, began as the route with the layers changing roles, taken as a moving front. It has 3 high summits in PET-MAD, of which r²SCAN+rVV10 refined 2.", "barrier_meV_per_formula_unit": {"r²SCAN+rVV10": 20.8, "r²SCAN": 21.0, "PBEsol": 19.9, "HSE06": 22.6}, "PET-MAD": {"deepest_well_on_the_way_under_both_polar_states_meV_per_formula_unit": 19}, "r²SCAN+rVV10": {"barrier_eV_per_cell": 0.67, "barrier_over_the_lowest_uniform_one": 0.51, "rows_of_oxygen_at_the_top": {"under a fifth of the way": 16, "on their way": 0, "over four fifths of the way": 0}}, "top": {"r²SCAN+rVV10": {"a_b_c_A": [5.229, 5.063, 5.098], "volume_per_cation_site_A3": 33.75, "by_element": {"Y": {"coordination": 6.7, "bond_A": 2.277, "bader_charge_e": 2.25}, "Hf": {"coordination": 6.4, "bond_A": 2.122, "bader_charge_e": 2.72}, "Ge": {"coordination": 4.4, "bond_A": 1.827, "bader_charge_e": 2.46}, "O": {"coordination": 3.1, "bond_A": 2.097, "bader_charge_e": -1.37}}, "mean_anion_shifts_from_fluorite_A": {"tetragonal_along_a": 0.305, "polar_along_c": 0.268, "antipolar_along_c": 0.25}}, "gap_eV": {"r²SCAN+rVV10": 4.06, "HSE06": 5.17}}}, "changes": {"from": "HfO2, stress-free", "the barrier to uniform reversal with the layers changing roles, in meV per formula unit": "Not compared, as the two cases' bands pass by different structures halfway.", "the barrier on the lowest free path found, in meV per formula unit": {"r²SCAN+rVV10": -40.1, "r²SCAN": -44.4, "PBEsol": -40.1, "methods_agree_on_the_sign": "yes among these, but there is no value in LDA", "note": "The two paths lead to different reversed states, by different routes, which the methods can rank differently."}}, "r²SCAN+rVV10_structure_at_the_top_with_the_layers_changing_roles": {"cell_A": [[10.499, 0.0, 0.0], [0.0, 10.16, 0.0], [0.0, 0.0, 10.172]], "fractional_positions": {"Y": "0.0156 0.9969 0.0081; 0.4979 0.5026 0.5034; 0.4930 0.7485 0.7575; 0.7503 0.5051 0.2633", "Hf": "0.9997 0.9964 0.5240; 0.9875 0.2421 0.2574; 0.0016 0.2431 0.7477; 0.0214 0.4962 0.0166; 0.9837 0.5093 0.5243; 0.9822 0.7544 0.2700; 0.9911 0.7402 0.7640; 0.2285 0.9937 0.2701; 0.2420 0.9989 0.7602; 0.2599 0.2335 0.9980; 0.2543 0.2367 0.5176; 0.2423 0.5122 0.7562; 0.2695 0.7446 0.0196; 0.2614 0.7438 0.5116; 0.5179 0.0029 0.0008; 0.4984 0.0075 0.5020; 0.4916 0.2499 0.7609; 0.5171 0.5140 0.0063; 0.4964 0.7546 0.2552; 0.7479 0.0037 0.2586; 0.7364 0.0091 0.7490; 0.7840 0.2472 0.9935; 0.7547 0.2589 0.5138; 0.7375 0.5100 0.7567; 0.7700 0.7370 0.0022; 0.7405 0.7594 0.5118", "Ge": "0.2159 0.5111 0.2817; 0.5326 0.2263 0.2176", "O": "0.1569 0.1269 0.1387; 0.0923 0.1323 0.3927; 0.1410 0.1215 0.6350; 0.1242 0.1420 0.8787; 0.1152 0.3816 0.1793; 0.1042 0.3738 0.6267; 0.1795 0.3909 0.9116; 0.1759 0.6052 0.1356; 0.0967 0.5955 0.3786; 0.1279 0.6289 0.6321; 0.1135 0.6291 0.8866; 0.0978 0.8668 0.1631; 0.1435 0.8712 0.4132; 0.0865 0.8876 0.6688; 0.1795 0.8832 0.9075; 0.4099 0.1484 0.1278; 0.3380 0.0957 0.3993; 0.3927 0.1245 0.6345; 0.3648 0.1038 0.8843; 0.2835 0.3721 0.3704; 0.3481 0.3630 0.6501; 0.4241 0.3468 0.9238; 0.4154 0.6321 0.1261; 0.3393 0.6170 0.3682; 0.3708 0.6178 0.6349; 0.3626 0.6015 0.8908; 0.3398 0.8712 0.1658; 0.4115 0.8480 0.4140; 0.3380 0.8711 0.6472; 0.4229 0.8525 0.9279; 0.6603 0.1480 0.1256; 0.5781 0.1423 0.3617; 0.6411 0.1332 0.6172; 0.6138 0.1325 0.8730; 0.5476 0.3914 0.1787; 0.6568 0.3870 0.4150; 0.6023 0.3814 0.6718; 0.6780 0.3926 0.9223; 0.6524 0.6328 0.1259; 0.6057 0.6509 0.3832; 0.6392 0.6293 0.6293; 0.6234 0.6301 0.8819; 0.5871 0.9087 0.1641; 0.6571 0.9085 0.4091; 0.5978 0.8940 0.6464; 0.6738 0.8942 0.9103; 0.8954 0.1113 0.1412; 0.8374 0.1378 0.3811; 0.8911 0.1246 0.6314; 0.8672 0.1114 0.8730; 0.8655 0.3641 0.1319; 0.9223 0.3745 0.3913; 0.8559 0.3767 0.6425; 0.9367 0.3522 0.8951; 0.9182 0.6247 0.1275; 0.8574 0.6366 0.3941; 0.8789 0.6275 0.6377; 0.8678 0.5981 0.8823; 0.8333 0.8508 0.1640; 0.8972 0.8839 0.3993; 0.8458 0.8710 0.6531; 0.9187 0.8382 0.9124"}}, "notes_on_the_results": {"doubts": ["The structure found as the free path's top lies no higher than an end of its path in LDA (21.0 meV per formula unit), so it's no top there, and isn't given as a barrier."]}, "run_times": ["tighter r²SCAN+rVV10 relaxations of the phases in our DFT code, 14 runs (94 atoms): 60 to 318 s each on 8 vCPUs (AMD EPYC, Intel Xeon).", "one route's r²SCAN+rVV10 relaxations and elastic bands in our DFT code, with starts and steps from PET-MAD, 3 runs (94 atoms): 664 to 3,038 s each on 8 vCPUs (AMD EPYC, Intel Xeon).", "a search for paths with PET-MAD, and its r²SCAN+rVV10 saddles in our DFT code, 2 runs (94 atoms): 578 to 598 s each on 16 vCPUs (AMD EPYC).", "r²SCAN+rVV10 single points in our DFT code, with a search for lower electronic states and Bader charges (94 atoms): 1,534 s on 8 vCPUs (AMD EPYC).", "the phases, bands and saddle relaxed again in r²SCAN, in our DFT code, with steps from PET-MAD (94 atoms): 810 s on 8 vCPUs (Intel Xeon).", "tighter r²SCAN relaxations of the phases in our DFT code (94 atoms): 402 s on 8 vCPUs (AMD EPYC).", "r²SCAN single points in our DFT code, with a search for lower electronic states (94 atoms): 781 s on 8 vCPUs (AMD EPYC).", "the phases, bands and saddle relaxed again in PBEsol, in our DFT code, with steps from PET-MAD (94 atoms): 876 s on 8 vCPUs (AMD EPYC).", "tighter PBEsol relaxations of the phases in our DFT code (94 atoms): 248 s on 8 vCPUs (AMD EPYC).", "PBEsol single points in our DFT code, with a search for lower electronic states (94 atoms): 479 s on 8 vCPUs (Intel Xeon).", "the phases, bands and saddle relaxed again in LDA, in our DFT code, with steps from PET-MAD (94 atoms): 1,448 s on 8 vCPUs (Intel Xeon).", "tighter LDA relaxations of the phases in our DFT code (94 atoms): 204 s on 8 vCPUs (AMD EPYC).", "LDA single points in our DFT code, with a search for lower electronic states (94 atoms): 364 s on 8 vCPUs (Intel Xeon).", "HSE06 single points in our DFT code, with a search for lower electronic states (94 atoms): 71 s on one H100.", "r²SCAN+rVV10 single points in our DFT code, with a search for lower electronic states and Berry phases (94 atoms): 1,979 s on 8 vCPUs (Intel Xeon).", "r²SCAN single points in our DFT code, with a search for lower electronic states and Berry phases (94 atoms): 695 s on 8 vCPUs (AMD EPYC).", "PBEsol single points in our DFT code, with a search for lower electronic states and Berry phases (94 atoms): 234 s on 8 vCPUs (AMD EPYC).", "LDA single points in our DFT code, with a search for lower electronic states and Berry phases (94 atoms): 211 s on 8 vCPUs (AMD EPYC).", "r²SCAN+rVV10 single points in our DFT code, with a search for lower electronic states, 2 runs (94 atoms): 201 to 655 s each on 8 vCPUs (AMD EPYC, Intel Xeon)."]}